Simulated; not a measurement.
{"formula": "BaMoON2", "space_group": "C222_1", "property": "Seebeck coefficient against doping and temperature", "of": {"carriers": "electrons"}, "method": {"name": "Boltzmann equation at a constant relaxation time, on r²SCAN's bands with spin–orbit coupling", "program": "The DFT code and BoltzTraP2 26.3.1", "known_error": "In our only tests with gaps over 1 eV in r²SCAN, on three oxides and TiCoSb, whose gaps reach 2.2 eV, it fell short of all 14 measured coefficients, typically by a third. Our checks add no k-points between the lines that a note describes, so a value can occasionally be off by several times what they show, above all where many bands cross near an edge, as in a supercell."}, "notes": ["Each mass is that of one parabolic band with as many electrons and the same conductivity or Seebeck coefficient. Those are of the electrons alone, and count the undoped crystal's own among them.", "The values without an axis are for grains of all orientations side by side.", "While one sign of carrier conducts, the coefficient depends on how the relaxation time changes with energy, and not on its length. The second set of values has scattering in proportion to the density of states, which in doped crystals missed measurements by more, nearly always falling short, and sometimes had the wrong sign.", "The highest power factor is sought among the dopings of 10¹⁷ to 10²¹ per cm³ that give the coefficient the carriers' own sign, and leave the Fermi level within 0.5 eV of the gap.", "Doping only moves the Fermi level in the static crystal's bands, which is crude at 10²¹ per cm³. Phonon drag and polarons are left out, and whether the crystal can be so doped or so heated isn't calculated.", "The remaining notes are on the crystal's structure and ground state.", "The gap in r²SCAN is typically 20 to 30% too narrow, by our tests."], "caution": "Some of these results are doubtful; see the notes after them.", "values": {"net_doping_per_cm3": [1e+18, 1e+19, 1e+20, 1e+21], "seebeck_coefficient_microvolt_per_K": {"300 K": [-526, -329, -145, -39], "600 K": [-612, -414, -222, -81], "900 K": [-651, -472, -279, -118]}, "seebeck_coefficient_with_scattering_by_density_of_states_microvolt_per_K": {"300 K": [-488, -292, -111, 19], "600 K": [-562, -364, -171, -7], "900 K": [-600, -410, -214, -42]}, "seebeck_coefficient_by_axis_microvolt_per_K": {"a": {"300 K": [-539, -342, -155, -46], "600 K": [-625, -427, -234, -88], "900 K": [-661, -486, -291, -127]}, "b": {"300 K": [-520, -323, -138, -35], "600 K": [-603, -406, -214, -79], "900 K": [-645, -465, -272, -117]}, "c": {"300 K": [-542, -345, -163, -44], "600 K": [-635, -437, -244, -77], "900 K": [-663, -484, -288, -106]}}, "conductivity_over_relaxation_time_1e18_per_ohm_m_s": {"300 K": [0.028, 0.28, 2.7, 19], "600 K": [0.025, 0.25, 2.4, 17], "900 K": [0.022, 0.21, 2.0, 15]}, "conductivity_over_relaxation_time_by_axis_1e18_per_ohm_m_s": {"a": {"300 K": [0.016, 0.16, 1.7, 14], "600 K": [0.016, 0.16, 1.6, 13], "900 K": [0.015, 0.15, 1.4, 12]}, "b": {"300 K": [0.058, 0.57, 5.4, 31], "600 K": [0.049, 0.48, 4.6, 30], "900 K": [0.041, 0.39, 3.8, 27]}, "c": {"300 K": [0.0093, 0.094, 0.97, 10], "600 K": [0.0099, 0.099, 1.0, 8.7], "900 K": [0.0095, 0.091, 0.9, 7.3]}}, "undoped_seebeck_coefficient_microvolt_per_K": {"600 K": -600, "900 K": -448}, "undoped_seebeck_coefficient_with_scattering_by_density_of_states_microvolt_per_K": {"600 K": -848, "900 K": -625}, "undoped_seebeck_coefficient_by_axis_microvolt_per_K": {"a": {"600 K": -488, "900 K": -398}, "b": {"600 K": -662, "900 K": -466}, "c": {"600 K": -508, "900 K": -458}}, "undoped_conductivity_over_relaxation_time_1e18_per_ohm_m_s": {"600 K": 5.5e-05, "900 K": 0.0052}, "undoped_conductivity_over_relaxation_time_by_axis_1e18_per_ohm_m_s": {"a": {"600 K": 3.8e-05, "900 K": 0.0038}, "b": {"600 K": 0.0001, "900 K": 0.0096}, "c": {"600 K": 2.3e-05, "900 K": 0.0023}}, "undoped_carriers_of_each_sign_per_cm3": {"600 K": 1700000000000000.0, "900 K": 2e+17}, "fermi_level_above_the_conduction_band_bottom_eV": {"300 K": [-0.1, -0.03, 0.04, 0.24], "600 K": [-0.25, -0.13, 0.01, 0.22], "900 K": [-0.42, -0.25, -0.06, 0.19]}, "conductivity_mass_in_electron_masses": {"300 K": [1.0, 1.0, 1.0, 1.5], "600 K": [1.1, 1.1, 1.2, 1.6], "900 K": [1.3, 1.3, 1.4, 1.8]}, "seebeck_mass_in_electron_masses": {"300 K": [1.3, 1.3, 1.3, 1.3], "600 K": [1.3, 1.3, 1.3, 1.4], "900 K": [1.3, 1.3, 1.3, 1.5]}, "highest_power_factor_over_relaxation_time_1e10_W_per_m_K2_s": {"300 K": 5.6, "600 K": 13, "900 K": 22}, "doping_at_that_power_factor_per_cm3": {"300 K": 1e+20, "600 K": 3e+20, "900 K": 6e+20}, "seebeck_coefficient_at_that_power_factor_microvolt_per_K": {"300 K": -148, "600 K": -154, "900 K": -151}, "gap_of_these_bands_eV": 1.21}, "structure": {"cell": {"a": 5.992, "b": 10.04, "c": 14.326}, "sites": [["Ba", "4b", 0, 0.0014, 0.25], ["Ba", "8c", 0.0352, 0.3357, 0.396], ["Mo", "4a", 0.9272, 0, 0], ["Mo", "8c", 0.0476, 0.3251, 0.6452], ["O", "4b", 0, 0.5289, 0.25], ["O", "8c", 0.228, 0.2495, 0.7445], ["N", "8c", 0.0059, 0.1667, 0.581], ["N", "8c", 0.2416, 0.4214, 0.9179], ["N", "8c", 0.2457, 0.0904, 0.0817]], "relaxed_in": "r²SCAN", "starting_structure": "a guess, made by putting other elements into another crystal's structure, and relaxing or resizing it with learned potentials"}, "ground_state": {"method": "r²SCAN", "program": "dft", "energy_above_hull_meV_per_atom": 0, "magnetic_order": "none"}, "notes_on_the_results": {"notes": ["The undoped crystal's own electrons and holes change the coefficient by 10 μV/K or more up to 10¹⁸ per cm³ at 900 K, and the second set's often at heavier doping and lower temperature too. Those values hang on the gap, and on giving electrons and holes the same relaxation time. r²SCAN usually makes a gap too narrow. HSE06 gives these bands a gap of 1.85 eV.", "The bands have a gap of 1.21 eV, against a gap of 1.22 eV without spin–orbit coupling.", "The sums count the calculated bands' states within 1.2 eV of the band edges, with BoltzTraP2's limit on the Fermi function's argument (fd._FD_XMAX) set to 60. For the second set, our script finds the mean squared velocity at each energy in bins of 0.005 meV, on up to eight randomly shifted k-meshes.", "BoltzTraP2 interpolated the bands from 405 k-points that symmetry leaves distinct, and misses further points near the edges by about 2 meV. The crystal's lattice planes lie up to 14.3 Å apart, so each k-point near a band edge was put on a line of 16 across the zone, at right angles to those planes. As a check, the sums were repeated with lines of half as many, and with a Fourier series that is smoother from one line to the next, each time with other random shifts. That changes the given tables of Seebeck coefficients and conductivities by 4% or less, with a coefficient's size taken as at least 86 μV/K and at most 500.", "The undoped values hang on the gap, and the coefficient above all on the assumption that electrons and holes have the same relaxation time. At 600 K they hold only for a perfect crystal, since a real one's defects can outnumber so few carriers. At 300 K so few carriers cross the gap that they aren't given."]}, "run_times": {"this_property": ["r²SCAN+SOC single point with band energies, 3 runs (30 atoms, 24 k-points): from 66 s (bands at 68 k-points) to 1.8 min (bands at 47 k-points) on 16 vCPUs, summing to 4.0 min.", "r²SCAN+SOC single point with band energies, 2 runs (30 atoms, 24 k-points, bands at 147 k-points): 9.2 to 11 min each on 16 vCPUs (Intel Xeon).", "BoltzTraP2, band interpolation and Boltzmann transport, 3 runs (30 atoms, 40 bands): from 30 s (220 irreducible k-points) to 50 s (405 irreducible k-points) on 4 vCPUs (AMD EPYC), summing to 2.1 min.", "Together these used 6.6 vCPU-hours."]}}